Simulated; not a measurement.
{"series": "Scattering at the faces of Ir (fcc), with about 8 H atoms on each nm², laid at random and annealed", "what_changes": "the face", "about": "These values are gathered from the members' own records, and the series may have further members that aren't given here. A pair of members is compared in the methods that have both. The methods disagree on it if two put it in opposite orders, each by more than any stated margin, and it's otherwise too close to tell if one is within that margin. Signs are counted likewise. A percentage is null where the mean size is within the margin. Agreement between methods doesn't show that they're right.", "quantities": [{"quantity": "drift_lost", "methods_and_checks": ["Plane-wave PAW DFT in the DFT code gave the probabilities with which the face reflects each Bloch state at the Fermi level of a half-infinite crystal into each other one. Boltzmann's equation then gave what that costs a current along the face, with the crystal's own band velocities and one mean free path for all states. Nothing is fitted. Structures were relaxed in r²SCAN (with rVV10 under a sheet), in cells about 1 nm wide, but for steps and ordered layers. A learned potential first relaxed any defects and roughness, and annealed or melted any cover that was laid at random, which may have ordered. All methods share those structures. Faces and their endings were chosen by their geometry, and not by their energies. drift_lost is 0 for a face that keeps every electron's velocity along it, and 1 for a diffuse one, and it passes 1 where electrons are turned back. One minus it is the specularity that gives a thick film the same resistivity under Fuchs' boundary condition on this crystal's own Fermi surface. That isn't the one that the free-electron formula would fit, nor the share that keeps its wavevector. The added resistivity times the thickness is for one such face on a film that is much thicker than the mean free path, and doesn't depend on that path. Both are means over the current's directions in the face, unless one is named. A point defect's cross-section is the rise in drift_lost over the flat bare face's, times the area for each defect. The atoms are frozen. Left out are roughness on scales beyond the cell, any conduction by surface states or by a covering layer itself, collisions while an electron lingers at the face, and a thin film's own quantised bands. This method missed its lab check. The main method differed from 14 measured rises in resistivity of thin single-crystal films, of 6 elemental metals, by a factor of 1.8 on average (all too low), with a guessed roughness or cover and the other face diffuse. In the one magnet it was over fourfold too low. It differed from 12 measured effects of covering or roughening a face by a factor of 2.0 on average, and on differences between one metal's covers did hardly better than predicting none. Nearly all of those measurements are from one laboratory. No compound has a firm check. Earlier calculations of scattering at faces missed too. For adsorbates in eight small cells, a cutoff of 570 eV, a thicker slab and a denser self-consistent mesh each moved drift_lost by at most 1.5%, four times the summed k-points by at most 3% (but one bare face's by 7%), and a deeper and finer relaxation by at most 6%. Cells 1.5 times as wide moved it by at most 3% for four rough faces and by +13% for an oxidised one, and raised four lone adsorbates' cross-sections by 0 to 23%. A smearing of 0.2 eV can itself change a face's reflections. Quantum wave packets, in tight-binding models fitted to DFT, were run on wide unrelaxed films 4 to 10 nm thick, with a lifetime of 15 fs. Their rise over the bulk's resistivity was the following multiple of this model's for the same finite film: 1.07 to 1.4 for rough Cu(111) and Cu(100), 1.4 to 1.6 for rough Rh(111), 1.6 to 2.4 for rough Mo(100), 0.8 to 0.9 for flat Cu(111), 1.2 to 1.3 for flat Rh(111), and 1.6 to 1.9 for flat Mo(100). On flat Cu(100) they gave a rise of 2 to 4%, where this model gives under 0.5%."], "members": [{"member": "Ir(111)", "r²SCAN": 0.79, "PBEsol": 0.787, "LAK": 0.799, "PBEsol+SOC": 0.782}, {"member": "Ir(100)", "r²SCAN": 0.425, "PBEsol": 0.419, "LAK": 0.43, "PBEsol+SOC": 0.456}], "agreement": {"margin": 0.02, "all methods": {"on_each_member's_sign": {"agree": 2, "disagree": 0}, "on_each_pair's_order": {"agree": 1, "disagree": 0}}, "PBEsol against r²SCAN": {"on_each_member's_sign": {"agree": 2, "disagree": 0}, "on_each_pair's_order": {"agree": 1, "disagree": 0}, "mean_difference": -0.0045, "mean_absolute_difference_as_percent_of_the_mean_size": 0.7, "mean_absolute_difference_in_changes_between_members_as_percent_of_their_mean_size": 0.8}, "LAK against r²SCAN": {"on_each_member's_sign": {"agree": 2, "disagree": 0}, "on_each_pair's_order": {"agree": 1, "disagree": 0}, "mean_difference": 0.007, "mean_absolute_difference_as_percent_of_the_mean_size": 1.2, "mean_absolute_difference_in_changes_between_members_as_percent_of_their_mean_size": 1.1}, "PBEsol+SOC against r²SCAN": {"on_each_member's_sign": {"agree": 2, "disagree": 0}, "on_each_pair's_order": {"agree": 1, "disagree": 0}, "mean_difference": 0.0115, "mean_absolute_difference_as_percent_of_the_mean_size": 3.2, "mean_absolute_difference_in_changes_between_members_as_percent_of_their_mean_size": 10.7}}}, {"quantity": "one face's added resistivity times the film's thickness, in µΩ cm nm", "methods_and_checks": ["Plane-wave PAW DFT in the DFT code gave the probabilities with which the face reflects each Bloch state at the Fermi level of a half-infinite crystal into each other one. Boltzmann's equation then gave what that costs a current along the face, with the crystal's own band velocities and one mean free path for all states. Nothing is fitted. Structures were relaxed in r²SCAN (with rVV10 under a sheet), in cells about 1 nm wide, but for steps and ordered layers. A learned potential first relaxed any defects and roughness, and annealed or melted any cover that was laid at random, which may have ordered. All methods share those structures. Faces and their endings were chosen by their geometry, and not by their energies. drift_lost is 0 for a face that keeps every electron's velocity along it, and 1 for a diffuse one, and it passes 1 where electrons are turned back. One minus it is the specularity that gives a thick film the same resistivity under Fuchs' boundary condition on this crystal's own Fermi surface. That isn't the one that the free-electron formula would fit, nor the share that keeps its wavevector. The added resistivity times the thickness is for one such face on a film that is much thicker than the mean free path, and doesn't depend on that path. Both are means over the current's directions in the face, unless one is named. A point defect's cross-section is the rise in drift_lost over the flat bare face's, times the area for each defect. The atoms are frozen. Left out are roughness on scales beyond the cell, any conduction by surface states or by a covering layer itself, collisions while an electron lingers at the face, and a thin film's own quantised bands. This method missed its lab check. The main method differed from 14 measured rises in resistivity of thin single-crystal films, of 6 elemental metals, by a factor of 1.8 on average (all too low), with a guessed roughness or cover and the other face diffuse. In the one magnet it was over fourfold too low. It differed from 12 measured effects of covering or roughening a face by a factor of 2.0 on average, and on differences between one metal's covers did hardly better than predicting none. Nearly all of those measurements are from one laboratory. No compound has a firm check. Earlier calculations of scattering at faces missed too. For adsorbates in eight small cells, a cutoff of 570 eV, a thicker slab and a denser self-consistent mesh each moved drift_lost by at most 1.5%, four times the summed k-points by at most 3% (but one bare face's by 7%), and a deeper and finer relaxation by at most 6%. Cells 1.5 times as wide moved it by at most 3% for four rough faces and by +13% for an oxidised one, and raised four lone adsorbates' cross-sections by 0 to 23%. A smearing of 0.2 eV can itself change a face's reflections. Quantum wave packets, in tight-binding models fitted to DFT, were run on wide unrelaxed films 4 to 10 nm thick, with a lifetime of 15 fs. Their rise over the bulk's resistivity was the following multiple of this model's for the same finite film: 1.07 to 1.4 for rough Cu(111) and Cu(100), 1.4 to 1.6 for rough Rh(111), 1.6 to 2.4 for rough Mo(100), 0.8 to 0.9 for flat Cu(111), 1.2 to 1.3 for flat Rh(111), and 1.6 to 1.9 for flat Mo(100). On flat Cu(100) they gave a rise of 2 to 4%, where this model gives under 0.5%."], "members": [{"member": "Ir(111)", "r²SCAN": 4.63, "PBEsol": 4.62, "LAK": 4.73, "PBEsol+SOC": 4.87}, {"member": "Ir(100)", "r²SCAN": 3.15, "PBEsol": 3.08, "LAK": 3.23, "PBEsol+SOC": 3.51}], "agreement": {"margin": 0.3, "all methods": {"on_each_member's_sign": {"agree": 2, "disagree": 0}, "on_each_pair's_order": {"agree": 1, "disagree": 0}}, "PBEsol against r²SCAN": {"on_each_member's_sign": {"agree": 2, "disagree": 0}, "on_each_pair's_order": {"agree": 1, "disagree": 0}, "mean_difference": -0.04, "mean_absolute_difference_as_percent_of_the_mean_size": 1.0, "mean_absolute_difference_in_changes_between_members_as_percent_of_their_mean_size": 4.1}, "LAK against r²SCAN": {"on_each_member's_sign": {"agree": 2, "disagree": 0}, "on_each_pair's_order": {"agree": 1, "disagree": 0}, "mean_difference": 0.09, "mean_absolute_difference_as_percent_of_the_mean_size": 2.3, "mean_absolute_difference_in_changes_between_members_as_percent_of_their_mean_size": 1.4}, "PBEsol+SOC against r²SCAN": {"on_each_member's_sign": {"agree": 2, "disagree": 0}, "on_each_pair's_order": {"agree": 1, "disagree": 0}, "mean_difference": 0.3, "mean_absolute_difference_as_percent_of_the_mean_size": 7.7, "mean_absolute_difference_in_changes_between_members_as_percent_of_their_mean_size": 8.1}}}]}